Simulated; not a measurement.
{"formula": "VPd", "space_group": "P4/mmm", "property": "magnetic ground state among collinear orders", "method": {"name": "r²SCAN", "program": "dft", "known_error": "On metals of V to Ni other than oxides and halides in our tests, it told rightly whether a magnet has a net moment or is an antiferromagnet in 82 of 96, made strong magnets' net moments 14% too large on average, and gave moments to 13 of 22 that have no magnetic order. Its competing phases and elements may have used any of our builds. Put on one zero, their energies agreed within 0.13 meV per atom in nine of ten, but about one magnetic run in fifty ended in another state."}, "notes": ["The moments are spins alone, and a site's is that within a sphere whose radius is about 0.4 of its atom's shortest bond.", "Plain r²SCAN's moments in the antiferromagnetic metals that we tested were about right where the measured ones are large, but 1 to 2 μB too high where those are about 2 μB or less. Plain r²SCAN also gives moments, small or large, to many metals that have no magnetic order.", "r²SCAN's large moments on V made several metals' volumes over 5% too large in our tests."], "caution": "Some of these results are doubtful; see the notes after them.", "structure": {"cell": {"a": 2.736, "c": 3.869}, "sites": [["V", "1a", 0, 0, 0], ["Pd", "1d", 0.5, 0.5, 0.5]], "relaxed_in": "r²SCAN", "starting_structure": "a calculated one from the Alexandria database"}, "values": {"magnetic_order": "antiferromagnetic", "kind_of_order_is_decided_in_this_method": true, "net_moment_μB_per_formula_unit": 0.0, "site_moments_μB": {"V": [1.85, -1.85]}, "list_of_orders": [{"order": "the ground state's order (spins opposed in half of the V–V pairs at 2.74 Å and all at 3.87 Å)", "energy_meV_per_magnetic_atom": -151}, {"order": "spins opposed in all of the V–V pairs at 2.74 Å and none at 3.87 Å (1.5 μB on V)", "energy_meV_per_magnetic_atom": -151}, {"order": "spins opposed in half of the V–V pairs at 2.74 Å and 2/3 at 3.87 Å", "energy_meV_per_magnetic_atom": -116}, {"order": "spins opposed in all of the V–V pairs at 2.74 Å and 1/3 at 3.87 Å (1.4 μB on V)", "energy_meV_per_magnetic_atom": -107}, {"order": "parallel spins (1.4 μB on V)", "energy_meV_per_magnetic_atom": 0}]}, "ground_state": {"method": "r²SCAN", "program": "dft", "energy_above_hull_meV_per_atom": 37}, "notes_on_the_results": {"notes": ["By their coarse meshes of k-points, the list's energies can be several meV off.", "Only estimates put some other structures of this formula higher, so one may still be lower. They rest partly on a stored DFT result in the DFT code's r²SCAN, and partly on a structure that a learned potential relaxed, and DFT didn't.", "Spins are opposed in half of the V–V pairs at 2.74 Å and in all at 3.87 Å. The spins form alternating (101) layers, 2.2 Å apart.", "This is the lowest state found from 15 collinear starts. The list's distances and energies, per V, are from rougher runs with fewer k-points, on one structure close to the final one. With the two compared states relaxed and with the full k-points, this state lies 76 meV per V below the state without moments. The list leaves out further states, from −30 up.", "In its magnetic order, a distortion strains the crystal by up to 0.8%, which is averaged out in the structure that is given."]}}